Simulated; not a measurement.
{"formula": "Ba4PdGa", "space_group": "C2/c", "property": "plasma frequency and Fermi velocity", "method": {"name": "r²SCAN", "program": "The DFT code and BoltzTraP2 26.3.1", "known_error": "In our tests on 28 metals, its plasma frequencies missed the measured ones by 13% in the median and were mostly too high, most of all in the magnets Fe and FeSn, at 1.7 and 2.6 times the measured."}, "notes": ["BoltzTraP2 interpolated the bands from 319 irreducible k-points. The sums over the Fermi surface are at 300 K, without spin–orbit coupling. The plasma frequency is Drude's, unscreened. All electrons are taken to have one mean free path λ, which isn't calculated. Correlations that make electrons heavier are left out.", "These are the figures of the magnetic order that is given, and can change much with that order."], "caution": "The crystal's structure or ground state is in some doubt; see the notes after the results.", "structure": {"cell": {"a": 10.426, "b": 15.15, "c": 7.613, "beta": 123.74}, "sites": [["Ba", "8f", 0.1225, 0.1781, 0.0909], ["Ba", "8f", 0.2055, 0.4428, 0.2724], ["Pd", "4e", 0, 0.0007, 0.25], ["Ga", "4e", 0, 0.6354, 0.25]], "relaxed_in": "r²SCAN", "starting_structure": "a calculated one from the Alexandria database"}, "values": {"plasma_frequency_eV": 1.37, "rms_fermi_velocity_1e5_m_per_s": 2.36, "resistivity_times_mean_free_path_1e-16_ohm_m2": 67.3, "lowest_plasma_frequency_eV": 1.24, "highest_plasma_frequency_eV": 1.57, "resistivity_times_mean_free_path_along_best_axis_1e-16_ohm_m2": 50.8, "resistivity_times_mean_free_path_along_worst_axis_1e-16_ohm_m2": 84.5, "spin_polarisation_of_current_percent": 3}, "ground_state": {"method": "r²SCAN", "program": "dft", "energy_above_hull_meV_per_atom": 54, "magnetic_order": "ferromagnetic", "kind_of_order_is_decided_in_this_method": false}, "notes_on_the_results": {"notes": ["The plasma frequency is 1.57 eV at 3° from c, 1.27 at 3° from the normal to the bc plane and 1.24 along b, with a root mean square of 1.37.", "The resistivity times λ is 50.8 × 10⁻¹⁶ Ω m² at 3° from c, 76.8 at 3° from the normal to the bc plane and 84.5 along b, with a harmonic mean of 67.3.", "The mean plasma frequency is 0.98 eV for the majority spin and 0.95 eV for the minority spin, which add in squares. In these sums the two spins have 0.36 and 0.18 states per eV and atom, with root-mean-square velocities of 2.06 and 2.87 × 10⁵ m/s. With one relaxation time, the current's spin polarisation is 3%, in favour of the majority spin.", "The remaining notes are on the crystal's structure and ground state.", "DFT often gives a metal weak moments that the real one lacks, so this one's may not be real."]}, "run_times": {"this_property": ["r²SCAN single point with band energies, 5 runs (12 atoms, 192 k-points, spin-polarised): from 52 s (bands at 48 k-points) to 1.8 min (bands at 320 k-points) on 16 vCPUs (AMD EPYC), summing to 7.0 min.", "BoltzTraP2, band interpolation and Boltzmann transport, 3 runs (12 atoms): from 4 s (15 bands, 48 irreducible k-points) to 5 s (16 bands, 319 irreducible k-points) on 4 vCPUs (AMD EPYC), summing to 13 s.", "Together these used 1.9 vCPU-hours."]}}